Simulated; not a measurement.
{"formula": "CdCo(AsO4)(OH)", "space_group": "Pnma", "property": "Bader charges", "method": {"name": "r²SCAN+U (U = 2.3 eV on Co), with Bader's analysis of the density", "program": "our DFT code", "known_error": "In our tests on over 100 crystals, our DFT code's and VASP's mean charges of an element differed by 0.01 e in the median, and by about 0.3 e at most, in perchlorates, where our DFT code's match a calculation with all the electrons."}, "notes": ["A Bader charge is not an oxidation state: in a salt it's usually smaller, and in an alloy it also counts how the atoms share the space.", "Our own script averages the atoms' charges, and gives any maximum of the density on a bond between two like atoms of a non-metal or metalloid to those atoms.", "The remaining notes are on the crystal's structure and ground state.", "In our tests on oxides, the gap in r²SCAN with a U missed measured ones by 0.5 eV on average, and was about as often too wide as too narrow.", "r²SCAN+U can choose the wrong magnetic order, or give one to a crystal that really has none."], "values": {"mean_charges_e": {"Cd": 1.4, "Co": 1.45, "H": 0.64, "As": 2.79, "O": -1.25}, "mean_basin_volumes_Å3": {"Cd": 15.1, "Co": 8.9, "H": 1.4, "As": 7.8, "O": 13.5}}, "structure": {"cell": {"a": 7.581, "b": 6.078, "c": 8.724}, "sites": [["Cd", "4c", 0.1335, 0.25, 0.3257], ["Co", "4a", 0, 0, 0], ["H", "4c", 0.2634, 0.25, 0.0359], ["As", "4c", 0.1301, 0.25, 0.6729], ["O", "4c", 0.1437, 0.25, 0.0781], ["O", "4c", 0.314, 0.25, 0.5582], ["O", "4c", 0.469, 0.25, 0.9607], ["O", "8d", 0.1217, 0.0163, 0.7797]], "relaxed_in": "r²SCAN+U (U = 2.3 eV on Co)", "starting_structure": "a calculated one from the Materials Project"}, "ground_state": {"method": "r²SCAN+U", "program": "our DFT code", "energy_above_hull_meV_per_atom": 0, "magnetic_order": "antiferromagnetic"}, "run_times": {"this_property": ["Our DFT code, r²SCAN+U single point with Bader charges (36 atoms, 120 k-points, spin-polarised): 2.4 min on 16 vCPUs (Intel Xeon)."]}}